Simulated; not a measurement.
{"formula": "Mg3PtO2(BO3)2", "space_group": "C2/m", "property": "orbital make-up of the electronic states", "method": {"name": "r²SCAN, with Löwdin's projections of the states", "program": "our DFT code", "known_error": "In our tests on 61 crystals, our DFT code and VASP agreed within 0.05 eV on a centre and 1 point on a share nine times in ten, but another choice of orbitals often changes a share by 10 to 60% of itself, and typically moves a centre by 0.1 eV, or by 0.3 for an early metal's d and 0.7 for a metal's p."}, "notes": ["Our DFT code projects the states on free atoms' orbitals, made orthogonal by Löwdin's method, and our own script averages over energy, so counts and shares are approximate.", "A shell's centre is the mean energy of the middle 80% of its filled states, over all its element's atoms, and its marks are the means around their 10% and 90% points. Its count includes its share of the bonds, so a formally empty shell has one too.", "What a shell has below the lowest energy that is counted, as in the 2s bands of N, O and F, is left out, so its count can be short.", "Energies are from the valence-band top, and states are counted down to −12 eV. A shell may have gaps between its marks, so its centre is a mean and needn't be a level. Weight in a distant band can pull a mark far out, and the centre too.", "The shares of the highest filled and the lowest empty state are means over any states that are degenerate with them. Those within 0.3 eV can differ, since a flatter band nearby can outweigh that state.", "The rest of the states lies in shells that aren't named, such as most elements' outer s, or in no orbital, as between the atoms. Most metals' empty p shells aren't projected on, so their neighbours' counts and shares take in part of that weight.", "These states are calculated without spin–orbit coupling, which would split Pt 5d.", "The remaining notes are on the crystal's structure and ground state.", "In our tests on compounds of Rh, Ir, Pd, Pt or Au with oxygen or a halogen, the gap in r²SCAN was typically 30 to 50% narrower than HSE06's, which may itself be too wide."], "structure": {"cell": {"a": 16.818, "b": 3.118, "c": 5.214, "beta": 90.37}, "sites": [["Mg", "2a", 0, 0, 0], ["Mg", "4i", 0.185, 0, 0.3338], ["Pt", "2d", 0, 0.5, 0.5], ["B", "4i", 0.3503, 0, 0.1572], ["O", "4i", 0.0589, 0, 0.342], ["O", "4i", 0.3088, 0, 0.38], ["O", "4i", 0.3223, 0, 0.9164], ["O", "4i", 0.4363, 0, 0.1704]], "relaxed_in": "r²SCAN", "starting_structure": "a calculated one from the Open Quantum Materials Database"}, "values": {"filled_shells": {"Pt 5d": {"electrons_per_atom": 7.7, "centre_eV": -3.42, "lower_mark_eV": -6.9, "upper_mark_eV": -0.5}, "B 2p": {"electrons_per_atom": 1.0, "centre_eV": -4.78, "lower_mark_eV": -6.8, "upper_mark_eV": -2.7}, "O 2p": {"electrons_per_atom": 5.1, "centre_eV": -3.38, "lower_mark_eV": -6.6, "upper_mark_eV": -0.8}}, "shares_within_0.3_eV_of_the_valence_band_top_percent": {"O 2p": 68, "Pt 5d": 29, "the rest": 3}, "shares_within_0.3_eV_of_the_conduction_band_bottom_percent": {"Pt 5d": 49, "O 2p": 41, "the rest": 10}, "shares_of_the_highest_filled_state_percent": {"O 2p": 55, "Pt 5d": 43, "the rest": 2}, "shares_of_the_lowest_empty_state_percent": {"Pt 5d": 50, "O 2p": 39, "the rest": 10}}, "ground_state": {"method": "r²SCAN", "program": "our DFT code", "energy_above_hull_meV_per_atom": 0, "magnetic_order": "none"}, "run_times": {"this_property": ["Our DFT code, r²SCAN single point with density of states (14 atoms, 320 k-points, 3,564-point k-mesh for the density of states): 31 s on 16 vCPUs (AMD EPYC)."]}}